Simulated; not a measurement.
{"material": "NiAl(110) on LiCl(110) (rock salt structure)", "family": "metal films on oxides and halides", "design": {"metal": "NiAl(110)", "substrate": "LiCl(110)"}, "interface": "NiAl(110) on LiCl(110) (rock salt structure)", "metal_structure": "caesium chloride", "model": "A clean film on a clean face, at 0 K. It is strained to a common cell with at least six of its atoms to a layer, and never to a smaller one or a multiple of that, even where the two lattices match, so it usually meets the face at many different sites. The work of adhesion is the work to part them, or twice the metal's surface energy if that is less. The contact angle follows from it by the Young–Dupré equation.", "method": "r²SCAN+rVV10 with PAW at 450 eV, in the DFT code. The learned potential PET-MAD searched for the face's reconstruction and the film's placing, and DFT relaxed the lowest that it found, with the ceramic's lower half held and the film's outer layers rigid. There is no dipole correction. Each material's crystal and surface energy, and an insulator's band edges, were calculated once beforehand, and aren't among this design's timed runs.", "check_against_measurements": {"summary": "The work of adhesion was compared with published wetting, mostly read at second hand (Harding 1970, Ogino 1973, Li 1992, Gladkikh 2015, and others). Nearly all is of liquid drops, whose works were divided by 0.78, the median ratio of the liquids' measured tensions to the calculated surface energies. On 46 pairs, changes were 0.73 J/m² off, against 0.84 for predicting none, but changes of substrate alone were no better than predicting none, and Fe, Co and Ni on silica came out about 1 J/m² too low. So the least change is supported only for a change of metal. A single contact angle, fitted to all pairs, does better, at 0.60. Pairs that reacted in the laboratory were left out, though some are allowed here, such as Ti on MgO. The angle was not scored, and the height and the barrier are unchecked. Three pairs that were found later, on Y₂O₃ and BaTiO₃, were missed by 0.4 to 0.6 J/m², and leave those figures nearly as they are. Only 16 of the listed crystals were compared, so the rest are unchecked, as are films of Sb, Bi and compounds.", "properties": {"work of adhesion": {"bar": "missed, with an error in a change of 0.73 J/m² where at most 0.45 was allowed, and 73% of signs right where 80% were needed", "least_change_taken_as_resolved": "0.8 J/m²"}}, "failed": {"a work of adhesion's change between two substrates": "an error in a change of 0.68 J/m², against a bar of 0.45 and 0.60 for predicting no change"}}, "known_limit": "The work to part is the strained film's, while the metal's surface energy is the unstrained one. The contact angle, the cap on the work of adhesion and any interface energy therefore mix the two, and may be biased where the strain changes the film's area by over 5%, as it does in this cell. The size of that bias wasn't calculated.", "warnings": ["The film is perfectly ordered, and none of its elements is let gather at a face. Its contact angle is only formal."], "work_of_adhesion_J_per_m2": 0.39, "work_to_part_J_per_m2": 0.39, "work_to_part_before_sides_relax_J_per_m2": 0.47, "work_to_part_by_PET_MAD_J_per_m2": 0.12, "given_back_as_sides_relax_J_per_m2": {"film": 0.02, "ceramic": 0.06}, "contact_angle_degrees": 144, "metal_surface_energy_J_per_m2": 2.0, "ceramic_surface_energy_mean_of_both_faces_J_per_m2": 0.5, "first_layer_above_highest_ceramic_atom_angstrom": 2.73, "first_layer_to_nearest_ceramic_atom": {"Al–Cl": {"least_angstrom": 2.71, "mean_angstrom": 3.19, "film_atoms": 3, "film_atoms_near_the_least": 2, "near_means_within_angstrom": 0.35}, "Al–Li": {"least_angstrom": 3.23, "mean_angstrom": 3.26, "film_atoms": 3, "film_atoms_near_the_least": 3, "near_means_within_angstrom": 0.35}, "Ni–Cl": {"least_angstrom": 3.39, "mean_angstrom": 3.41, "film_atoms": 3, "film_atoms_near_the_least": 3, "near_means_within_angstrom": 0.35}, "Ni–Li": {"least_angstrom": 2.93, "mean_angstrom": 3.35, "film_atoms": 3, "film_atoms_near_the_least": 2, "near_means_within_angstrom": 0.35}}, "in_the_top_angstrom_of_a_cell_of_the_bare_face": "1 Cl and 1 Li", "area_angstrom2": 36.5, "film_principal_strains": [0.0265, 0.0265], "angle_as_laid_between_film_shortest_in_plane_bond_and_face_shortest_repeat_degrees": 19.5, "k_mesh": [5, 4, 1], "electron_barrier_with_HSE06_edges_eV": 3.9, "ceramic_HSE06_gap_on_its_mesh_eV": 7.91, "barrier_range_over_the_middle_atoms_eV": 0.34, "barrier_definition": "The bulk's HSE06 conduction edge, lined up on the electrostatic potential at the slab's middle atoms, less the slab's r²SCAN+rVV10 Fermi level. The range is the span of those atoms' line-ups. That span is between single sites of a thin, relaxed slab, and isn't the mean's error. In 173 test designs the innermost atoms alone moved the mean by at most about 0.25 eV.", "bulk_HSE06_and_r2SCAN_edges_seconds_on_16_CPUs": 10, "crystals": ["LiCl is indexed in Fm-3m, with a = 5.080 Å, as DFT relaxed it. It started from the Crystallography Open Database's entry 1010326, which PET-MAD relaxed first.", "NiAl is indexed in Pm-3m, with a = 2.857 Å, as DFT relaxed it. It started from the Crystallography Open Database's entry 9008802, which PET-MAD relaxed first."], "structure_relaxed_by_PET_MAD": {"cell_angstrom": [[0.0, 5.08, 0.0], [-7.184, 0.0, 0.0], [0.0, 0.0, 26.855]], "elements": ["Cl", "Cl", "Li", "Li", "Cl", "Cl", "Li", "Li", "Cl", "Cl", "Li", "Li", "Cl", "Cl", "Li", "Li", "Cl", "Cl", "Li", "Li", "Al", "Al", "Al", "Ni", "Ni", "Ni", "Al", "Al", "Al", "Ni", "Ni", "Ni", "Al", "Al", "Al", "Ni", "Ni", "Ni", "Al", "Al", "Al", "Ni", "Ni", "Ni"], "positions_angstrom": [[-3.6, 2.537, 5.5], [-0.008, 2.537, 5.5], [-3.597, 5.066, 5.786], [-0.005, 5.066, 5.786], [-1.802, 5.078, 7.337], [-5.394, 5.078, 7.337], [-1.813, 2.533, 7.188], [-5.405, 2.533, 7.188], [-3.592, 2.54, 9.146], [0.0, 2.54, 9.146], [-3.592, 0.0, 9.146], [0.0, 0.0, 9.146], [-1.8, -0.004, 11.036], [-5.387, -0.002, 10.972], [-1.791, 2.537, 10.93], [-5.39, 2.54, 10.9], [-3.639, 2.632, 12.726], [0.046, 2.441, 12.73], [-3.662, 5.189, 12.699], [0.058, 4.958, 12.673], [-8.956, 5.0, 15.391], [-6.549, 6.671, 15.27], [-11.348, 8.396, 15.243], [-8.953, 7.532, 15.481], [-6.518, 4.201, 15.444], [-11.385, 5.792, 15.456], [-10.154, 6.681, 17.342], [-7.751, 8.387, 17.339], [-12.548, 4.991, 17.372], [-7.746, 5.857, 17.383], [-12.542, 7.535, 17.311], [-10.162, 4.129, 17.378], [-8.954, 4.992, 19.334], [-6.559, 6.686, 19.334], [-11.348, 8.379, 19.334], [-8.954, 7.532, 19.334], [-6.559, 4.146, 19.334], [-11.348, 5.839, 19.334], [-10.151, 6.686, 21.355], [-7.756, 8.379, 21.355], [-12.546, 4.992, 21.355], [-7.756, 5.839, 21.355], [-12.546, 7.532, 21.355], [-10.151, 4.146, 21.355]]}, "structure_relaxed_by_DFT": {"cell_angstrom": [[0.0, 5.08, 0.0], [-7.184, 0.0, 0.0], [0.0, 0.0, 26.855]], "elements": ["Cl", "Cl", "Li", "Li", "Cl", "Cl", "Li", "Li", "Cl", "Cl", "Li", "Li", "Cl", "Cl", "Li", "Li", "Cl", "Cl", "Li", "Li", "Al", "Al", "Al", "Ni", "Ni", "Ni", "Al", "Al", "Al", "Ni", "Ni", "Ni", "Al", "Al", "Al", "Ni", "Ni", "Ni", "Al", "Al", "Al", "Ni", "Ni", "Ni"], "positions_angstrom": [[-3.6, 2.537, 5.5], [-0.008, 2.537, 5.5], [-3.597, 5.066, 5.786], [-0.005, 5.066, 5.786], [-1.802, 5.078, 7.337], [-5.394, 5.078, 7.337], [-1.813, 2.533, 7.188], [-5.405, 2.533, 7.188], [-3.592, 2.54, 9.146], [0.0, 2.54, 9.146], [-3.592, 0.0, 9.146], [0.0, 0.0, 9.146], [-1.803, -0.0, 10.989], [-5.387, 0.001, 10.926], [-1.797, 2.539, 10.966], [-5.397, 2.54, 10.916], [-3.654, 2.653, 12.67], [0.044, 2.431, 12.654], [-3.652, 5.219, 12.662], [0.054, 4.936, 12.636], [-8.953, 4.996, 15.383], [-6.566, 6.685, 15.29], [-11.329, 8.376, 15.254], [-8.952, 7.53, 15.518], [-6.507, 4.195, 15.477], [-11.391, 5.792, 15.483], [-10.153, 6.668, 17.349], [-7.749, 8.4, 17.347], [-12.545, 4.994, 17.379], [-7.741, 5.865, 17.387], [-12.539, 7.538, 17.325], [-10.167, 4.119, 17.379], [-8.952, 4.994, 19.327], [-6.558, 6.688, 19.327], [-11.347, 8.381, 19.327], [-8.952, 7.534, 19.327], [-6.558, 4.148, 19.327], [-11.347, 5.841, 19.327], [-10.15, 6.688, 21.348], [-7.755, 8.381, 21.348], [-12.544, 4.994, 21.348], [-7.755, 5.841, 21.348], [-12.544, 7.534, 21.348], [-10.15, 4.148, 21.348]]}, "run_times": ["search of a film's placings with PET-MAD (44 atoms): 32 s on 16 vCPUs (AMD EPYC).", "r²SCAN+rVV10 relaxation of a slab, 5 runs (20 to 44 atoms): 23 to 67 s each on 16 vCPUs (AMD EPYC).", "r²SCAN+rVV10 levels of a slab (44 atoms): 24 s on 16 vCPUs (AMD EPYC)."]}